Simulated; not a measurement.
{"formula": "TaS2", "space_group": "R3m", "property": "electric field gradients and quadrupole couplings", "method": {"name": "r²SCAN+rVV10", "program": "dft", "known_error": "In our tests on 74 crystals, none a known magnet or with a U, 83 quadrupole couplings lay typically 10% from the measured ones, but small ones can be far off, and in four salts with nearly degenerate d orbitals Fe's Mössbauer splittings were mostly 1.6 to 3 times too large."}, "notes": ["The gradients are for atoms at rest. Vzz is the tensor's principal value of largest size. A coupling is the size of eQVzz/h, for the isotope's tabulated quadrupole moment Q (Stone, IAEA, INDC(NDS)-0833, 2021). A site's number counts its element's sites in the structure's order.", "Spin–orbit coupling is left out, which can move the gradients at and beside Ta. In our tests it moved some heavy elements' by next to nothing, and Bi's in Bi₂Se₃ by over half.", "The remaining notes are on the crystal's structure and ground state.", "The magnetic orders were compared without spin–orbit coupling, which is strong on Ta, and can change which is lowest.", "r²SCAN+rVV10 can choose the wrong magnetic order, or give one to a crystal that really has none."], "caution": "The crystal's structure or ground state is in some doubt; see the notes after the results.", "values": {"sites": {"Ta": {"Vzz_1e21_V_per_m2": -17.4, "asymmetry": 0.11, "isotope": "181Ta", "quadrupole_coupling_size_MHz": 1335, "highest_NQR_line_MHz": 286}, "S1": {"Vzz_1e21_V_per_m2": -3.68, "asymmetry": 0.02, "Vzz_axis": "along c", "isotope": "33S", "quadrupole_coupling_size_MHz": 6.18, "highest_NQR_line_MHz": 3.09}, "S2": {"Vzz_1e21_V_per_m2": -3.57, "asymmetry": 0.01, "Vzz_axis": "along c", "isotope": "33S", "quadrupole_coupling_size_MHz": 5.99, "highest_NQR_line_MHz": 2.99}}}, "structure": {"cell": {"a": 3.323, "c": 18.478}, "sites": [["Ta", "3a", 0, 0, 0], ["S", "3a", 0, 0, 0.2491], ["S", "3a", 0, 0, 0.4178]], "relaxed_in": "r²SCAN+rVV10", "starting_structure": "a calculated one from the Materials Project"}, "ground_state": {"method": "r²SCAN+rVV10", "program": "dft", "energy_above_hull_meV_per_atom": 0, "magnetic_order": "antiferromagnetic"}, "notes_on_the_results": {"notes": ["By Löwdin's projections, S1's p orbital along the axis of Vzz holds 1.55 electrons, and the two across it 1.45 each on average; S2's p orbital along the axis of Vzz holds 1.56 electrons, and the two across it 1.45 each on average. These counts move charge from anions to cations, so they compare only between sites with like neighbours, and to about 0.03 electron. So small an imbalance says little about the gradient.", "The gradients are those of the magnetic state, whose order, uneven filling of the orbitals or slight distortion can give a site a gradient or an asymmetry that the structure's symmetry forbids. Where it makes a site's atoms differ, the largest is given. Vzz runs from −3.68 to −3.42 at S1, from −3.57 to −3.37 at S2 and from −17.4 to −16.1 at Ta. An NQR line leaves out the hyperfine field of that order, which would split it.", "The remaining notes are on the crystal's structure and ground state.", "In its magnetic order, a distortion shifts atoms by up to 0.01 Å, which is averaged out in the structure that is given.", "Calculated moments can open a gap as narrow as this crystal's in one that is really a metal, as r²SCAN's do in TaSe₂, though a real gap may also be wider."]}, "run_times": {"this_property": ["r²SCAN+rVV10 single point with electric field gradients (12 atoms, 1,200 k-points, spin-polarised): 87 s on 16 vCPUs (AMD EPYC).", "r²SCAN+rVV10 single point (12 atoms, 1,200 k-points, spin-polarised): 1.8 min on 16 vCPUs (AMD EPYC).", "Together these used 51 vCPU-minutes."]}}